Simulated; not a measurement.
{"material": "amorphous SiO₂/largely crystalline HfO₂ with an oxide layer of 75% Li and 25% Sr", "family": "dipole layers between amorphous silica and largely crystalline hafnia", "design": {"dopant": "Sr", "codopant": "Li", "share": 75}, "added_cations_1e14_per_cm2": {"Li": 5.44, "Sr": 1.81}, "method": "Learned potentials made this structure. NEP89 quenched the two films, and PET-MAD relaxed them, and then, with every mass set to 25 u, melted the middle of the stack at 5000 K, held it at 3200 K for 4.5 ps, cooled it to 1400 K in 9 ps and then to 100 K, and relaxed it. r²SCAN at 500 eV (PAW, Γ point, dipole correction) then relaxed it for up to 12 steps, towards 0.12 eV/Å. Atoms tagged 0 stayed where the potentials put them, and those tagged 2 moved as one body. The undoped stacks' and crystalline oxides' values were calculated beforehand in the DFT code, with the same PAW files. A threshold shift is the vacuum step of a blank, which is the same stack with a layer of HfO₂, less this stack's.", "check_against_measurements": "This method missed its check: for six elements, differences between mean shifts were 0.32 V off, where 0.25 was allowed and predicting no change gives 0.44. That supports a large change's direction, and not its size. The other quantities are unchecked. No measured shift was compared for Li. Measured with Sr alone, in other stacks: the most negative of five caps of unknown dose (Kirsch et al., Applied Physics Letters, 2008), whose shifts were 0.25 to 0.6 V in size (Sivasubramani et al., VLSI Symposium 2007).", "limits": "There is no silicon channel, gate metal or fixed charge, and the layer was put at the interface by hand. The potentials have no explicit long-range electrostatics. PET-MAD's energies favour large dipoles more than r²SCAN's do, so it probably exaggerates differences between layers. The slab's free faces can set its gap. The melt's height is fixed by an assumed volume for each oxide, which the added thickness mostly repeats.", "note": "This is one small glass. Its step scatters from glass to glass by 0.6 to 1.2 V, depending on the layer, so only the mean of many is a prediction. A state's shares are as the DFT code divides it among the atoms, and another division would give other shares.", "zero_of_the_shifts": "The blank only adds HfO₂ to HfO₂, which should shift nothing, yet its vacuum step lies 0.26 ± 0.05 V from that of the stack with no layer, for an unknown cause. So the zero of these shifts is unsure by about that much, and those from the blank were mostly more negative than the measured ones.", "threshold_shift_of_all_cells_V": {"mean": -1.035, "standard_error": 0.076, "cells": 128, "mean_from_the_stack_with_no_layer": -0.77}, "r2SCAN": {"vacuum_step_hafnia_less_silica_eV": -0.688, "slab_gap_eV": 3.927, "highest_filled_state_shares": {"O": 0.93, "Si": 0.04, "Hf": 0.0, "Sr": 0.0, "Li": 0.03}, "lowest_empty_state_shares": {"O": 0.44, "Si": 0.04, "Hf": 0.47, "Sr": 0.02, "Li": 0.03}, "threshold_shift_V": 0.234, "largest_force_left_eV_per_angstrom": 0.09, "dopants": {"Li": {"effective_coordination_number": 2.93, "oxygen_bond_angstrom": 1.948, "share_of_its_oxygens_on_Si": 0.5, "share_of_its_oxygens_on_Hf": 0.62}, "Sr": {"effective_coordination_number": 5.31, "oxygen_bond_angstrom": 2.546, "share_of_its_oxygens_on_Si": 0.82, "share_of_its_oxygens_on_Hf": 0.64}}, "Si_O_Si_bridges": 41, "oxygens_on_one_Si": 15, "O_O_bonds": 0}, "structure_from_the_learned_potentials": {"cell_angstrom": [10.5, 10.5, 28.0], "elements": "O O Si Si Si O O O Si O O Si O O Si O Si O Si Si O O O O O Si O Si O O O O Si O Si Si O O Si O O O O Si O O O O O O Si O O Si O O O O O O Si O Si O Si Si O O O Si Si O O O O O O O Hf O O Hf O Hf O Hf Hf O Hf O Hf Hf O O Hf O O O Hf O O O O O O Hf O O Hf O O Hf O O Hf O Hf O Hf O Hf Hf Hf O Hf O Hf O O O Hf O O O O O O O O O Hf O O Hf Sr Li Li Sr O Li O O Li O Li O Li", "tags": "1110001110011001101110100001111000000010001001111010111100111110101110002211112111212211122112112221222112211121111121111221221112121211221111121111111111111", "positions_angstrom": [[9.453, 2.808, 12.377], [8.904, 0.268, 11.242], [0.856, 7.156, 15.794], [5.177, 0.056, 6.847], [10.236, 8.836, 7.233], [8.065, 0.122, 8.546], [1.319, 6.401, 14.469], [2.105, 9.814, 14.407], [4.27, 1.911, 13.492], [1.141, 4.42, 7.626], [4.697, 5.555, 5.666], [8.998, 4.371, 12.458], [7.438, 7.842, 15.542], [2.021, 5.082, 5.262], [1.091, 3.98, 6.06], [1.721, 8.919, 10.605], [3.664, 9.505, 14.05], [6.965, 6.523, 6.81], [0.556, 8.122, 9.786], [4.794, 4.549, 9.47], [1.121, 6.669, 9.186], [5.476, 10.496, 8.41], [8.198, 6.763, 9.236], [4.266, 1.364, 6.448], [8.49, 2.088, 6.817], [3.159, 6.142, 5.792], [2.283, 10.496, 5.476], [7.801, 0.162, 10.107], [7.331, 4.279, 12.303], [9.475, 5.109, 13.765], [7.516, 6.802, 11.709], [9.384, 10.019, 6.437], [2.674, 8.983, 5.99], [4.204, 9.258, 6.568], [2.622, 1.268, 6.46], [8.585, 3.684, 6.473], [8.774, 4.814, 7.654], [2.877, 6.382, 7.379], [5.158, 9.73, 9.815], [6.706, 0.15, 6.241], [2.934, 7.616, 5.108], [1.292, 8.655, 6.822], [4.233, 8.434, 10.061], [8.154, 0.487, 6.968], [1.854, 2.555, 5.882], [9.982, 7.686, 10.973], [3.185, 4.827, 9.423], [4.454, 0.432, 14.141], [5.478, 5.332, 10.723], [9.471, 7.399, 7.04], [5.422, 1.81, 10.798], [7.084, 4.106, 5.883], [7.986, 2.86, 16.936], [1.19, 10.352, 15.81], [6.648, 9.531, 10.448], [7.121, 5.156, 15.924], [10.009, 3.853, 5.627], [5.543, 4.683, 8.03], [4.435, 8.401, 14.934], [9.462, 5.167, 11.092], [8.786, 6.604, 10.721], [2.674, 6.757, 11.79], [3.083, 8.193, 11.264], [2.164, 1.002, 8.02], [6.42, 5.636, 12.046], [2.068, 5.464, 8.443], [4.705, 3.103, 14.465], [4.446, 0.535, 10.56], [4.766, 2.965, 9.906], [8.352, 6.4, 7.672], [6.032, 5.204, 6.556], [10.206, 9.215, 8.813], [9.334, 3.332, 21.247], [1.828, 10.193, 20.628], [7.689, 9.124, 19.145], [2.912, 2.237, 12.726], [0.028, 0.336, 17.086], [8.041, 10.291, 16.544], [3.271, 8.593, 21.077], [8.882, 0.429, 13.885], [7.886, 6.833, 17.917], [8.769, 8.456, 17.067], [9.913, 8.677, 22.892], [5.868, 3.714, 19.889], [1.859, 1.598, 22.553], [3.04, 1.557, 20.89], [9.002, 1.317, 15.796], [4.877, 5.663, 19.861], [7.904, 1.595, 12.739], [4.088, 3.375, 21.043], [8.646, 1.414, 21.042], [0.45, 0.123, 19.021], [2.779, 8.195, 19.172], [6.77, 4.749, 21.788], [5.869, 0.009, 19.963], [10.369, 3.823, 16.933], [9.725, 7.027, 21.006], [7.172, 7.74, 22.818], [5.896, 6.613, 21.867], [5.594, 6.073, 13.343], [9.839, 10.168, 20.752], [1.464, 3.549, 20.754], [1.94, 8.645, 22.707], [6.841, 1.946, 20.221], [6.995, 1.615, 10.444], [0.586, 6.919, 22.467], [1.682, 6.809, 20.768], [1.952, 1.639, 19.027], [6.252, 7.662, 18.86], [2.336, 5.155, 19.004], [1.852, 5.024, 22.776], [3.599, 1.63, 17.491], [7.451, 2.34, 14.554], [5.319, 1.534, 16.578], [6.213, 3.26, 15.91], [5.048, 6.984, 17.36], [8.679, 5.237, 21.008], [4.518, 1.507, 19.269], [0.971, 3.526, 18.585], [0.533, 1.152, 14.997], [1.046, 6.98, 18.866], [2.983, 5.17, 21.068], [0.471, 3.381, 22.448], [2.662, 3.399, 17.254], [8.342, 8.536, 21.413], [9.855, 1.416, 22.735], [5.723, 6.838, 15.359], [10.187, 5.247, 19.081], [5.347, 9.52, 18.256], [7.339, 10.33, 21.411], [3.876, 5.279, 17.594], [9.875, 5.207, 22.788], [9.868, 1.761, 19.343], [5.356, 8.385, 20.63], [7.362, 6.869, 20.466], [5.289, 3.874, 17.905], [3.901, 6.76, 22.128], [4.267, 0.017, 21.315], [4.268, 5.335, 15.667], [9.889, 6.571, 16.344], [8.614, 4.819, 17.507], [7.682, 4.448, 19.278], [2.53, 0.015, 16.823], [0.647, 10.266, 22.341], [0.739, 0.757, 12.648], [0.864, 6.767, 12.642], [3.664, 8.747, 17.563], [3.266, 5.029, 13.509], [0.4, 8.768, 15.8], [3.12, 1.575, 9.328], [3.613, 9.141, 12.463], [10.406, 8.575, 18.504], [0.132, 4.72, 15.186], [1.934, 6.838, 17.001], [6.142, 10.34, 16.639], [5.6, 1.952, 12.402], [8.503, 6.273, 14.894]]}, "structure_after_r2SCAN": {"cell_angstrom": [10.5, 10.5, 28.0], "elements": "O O Si Si Si O O O Si O O Si O O Si O Si O Si Si O O O O O Si O Si O O O O Si O Si Si O O Si O O O O Si O O O O O O Si O O Si O O O O O O Si O Si O Si Si O O O Si Si O O O O O O O Hf O O Hf O Hf O Hf Hf O Hf O Hf Hf O O Hf O O O Hf O O O O O O Hf O O Hf O O Hf O O Hf O Hf O Hf O Hf Hf Hf O Hf O Hf O O O Hf O O O O O O O O O Hf O O Hf Sr Li Li Sr O Li O O Li O Li O Li", "tags": "1110001110011001101110100001111000000010001001111010111100111110101110002211112111212211122112112221222112211121111121111221221112121211221111121111111111111", "positions_angstrom": [[9.29, 2.865, 12.4], [8.861, 0.311, 11.261], [0.647, 7.333, 15.697], [5.177, 0.056, 6.847], [10.236, 8.836, 7.233], [8.065, 0.122, 8.546], [1.139, 6.583, 14.378], [1.893, 9.942, 14.307], [4.113, 1.937, 13.361], [1.141, 4.42, 7.626], [4.697, 5.555, 5.666], [8.848, 4.426, 12.448], [7.271, 8.04, 15.407], [2.021, 5.082, 5.262], [1.091, 3.98, 6.06], [1.696, 8.946, 10.543], [3.459, 9.604, 14.003], [6.965, 6.523, 6.81], [0.542, 8.109, 9.768], [4.778, 4.58, 9.462], [1.1, 6.658, 9.17], [5.476, 10.496, 8.41], [8.173, 6.798, 9.22], [4.266, 1.364, 6.448], [8.49, 2.088, 6.817], [3.159, 6.142, 5.792], [2.283, 10.496, 5.476], [7.78, 0.193, 10.112], [7.183, 4.371, 12.28], [9.316, 5.208, 13.729], [7.465, 6.881, 11.697], [9.384, 10.019, 6.437], [2.674, 8.983, 5.99], [4.204, 9.258, 6.568], [2.622, 1.268, 6.46], [8.585, 3.684, 6.473], [8.774, 4.814, 7.654], [2.877, 6.382, 7.379], [5.14, 9.74, 9.809], [6.706, 0.15, 6.241], [2.934, 7.616, 5.108], [1.292, 8.655, 6.822], [4.216, 8.445, 10.055], [8.154, 0.487, 6.968], [1.854, 2.555, 5.882], [9.974, 7.673, 10.964], [3.167, 4.83, 9.42], [4.274, 0.513, 14.131], [5.42, 5.447, 10.67], [9.471, 7.399, 7.04], [5.376, 1.82, 10.75], [7.084, 4.106, 5.883], [7.663, 3.075, 16.878], [0.958, 10.517, 15.706], [6.622, 9.561, 10.458], [6.956, 5.368, 15.832], [10.009, 3.853, 5.627], [5.543, 4.683, 8.03], [4.181, 8.48, 14.899], [9.345, 5.173, 11.062], [8.733, 6.635, 10.716], [2.614, 6.81, 11.752], [3.042, 8.24, 11.23], [2.164, 1.002, 8.02], [6.323, 5.751, 12.013], [2.068, 5.464, 8.443], [4.489, 3.205, 14.256], [4.398, 0.548, 10.506], [4.759, 3.017, 9.913], [8.352, 6.4, 7.672], [6.032, 5.204, 6.556], [10.206, 9.215, 8.813], [9.057, 3.534, 21.15], [1.552, 10.394, 20.532], [7.411, 9.342, 19.081], [2.794, 2.161, 12.496], [-0.218, 0.482, 16.983], [7.779, 10.524, 16.542], [2.994, 8.794, 20.98], [8.649, 0.523, 13.957], [7.642, 7.062, 17.815], [8.54, 8.674, 16.967], [9.636, 8.878, 22.795], [5.622, 3.916, 19.836], [1.582, 1.799, 22.457], [2.763, 1.758, 20.794], [8.766, 1.54, 15.797], [4.597, 5.866, 19.762], [7.729, 1.66, 12.769], [3.811, 3.576, 20.946], [8.369, 1.615, 20.946], [0.173, 0.315, 18.934], [2.523, 8.396, 19.068], [6.493, 4.95, 21.691], [5.596, 0.21, 19.87], [10.093, 3.926, 16.844], [9.448, 7.228, 20.909], [6.895, 7.941, 22.722], [5.619, 6.814, 21.77], [5.471, 6.22, 13.284], [9.562, 10.369, 20.655], [1.187, 3.75, 20.657], [1.663, 8.846, 22.61], [6.556, 2.143, 20.138], [6.947, 1.635, 10.407], [0.308, 7.12, 22.37], [1.406, 7.01, 20.672], [1.668, 1.834, 18.922], [6.0, 7.884, 18.764], [2.09, 5.349, 18.905], [1.575, 5.225, 22.68], [3.317, 1.803, 17.405], [7.239, 2.53, 14.5], [5.024, 1.797, 16.475], [5.909, 3.507, 15.797], [4.821, 7.166, 17.254], [8.402, 5.438, 20.911], [4.229, 1.69, 19.176], [0.732, 3.729, 18.486], [0.351, 1.344, 14.917], [0.812, 7.177, 18.753], [2.706, 5.371, 20.971], [0.194, 3.582, 22.351], [2.429, 3.597, 17.164], [8.065, 8.737, 21.317], [9.578, 1.617, 22.638], [5.587, 6.992, 15.298], [9.951, 5.443, 18.961], [5.088, 9.73, 18.142], [7.062, 10.531, 21.314], [3.688, 5.461, 17.553], [9.598, 5.408, 22.691], [9.575, 1.941, 19.237], [5.079, 8.586, 20.533], [7.082, 7.07, 20.368], [5.086, 4.08, 17.866], [3.624, 6.961, 22.032], [3.99, 0.218, 21.218], [4.273, 5.315, 15.635], [9.696, 6.731, 16.252], [8.357, 4.996, 17.42], [7.43, 4.656, 19.198], [2.292, 0.164, 16.723], [0.37, 10.467, 22.244], [0.559, 0.888, 12.579], [0.787, 6.956, 12.57], [3.414, 8.933, 17.417], [3.122, 5.151, 13.493], [0.171, 8.939, 15.701], [2.897, 1.477, 9.51], [3.509, 9.219, 12.424], [10.151, 8.76, 18.423], [-0.062, 4.877, 15.153], [1.736, 7.022, 16.894], [5.88, 10.617, 16.577], [5.507, 1.907, 12.362], [8.364, 6.475, 14.778]]}, "run_times": ["melt and quench of 2 cells with the learned potential PET-MAD, 64 runs (157 atoms): 3,216 to 5,076 s each on 4 vCPUs (AMD EPYC).", "r²SCAN relaxation, 128 runs (157 atoms): 80 to 782 s each on 16 vCPUs (AMD EPYC, Intel Xeon).", "HSE06 single point, 4 runs (157 atoms): 375 to 654 s each on 16 vCPUs (AMD EPYC)."]}